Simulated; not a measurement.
{"property": "capture of carriers at a defect's level", "host": "monoclinic HfO₂", "formula": "HfO2", "space_group": "P2_1/c", "defect": "F on a site of O next to an interstitial N", "symbol": "F_O–N_i", "level": "(0/-1)", "lies_on": "site 2 of O's 2 kinds (3 Hf at a mean 2.08 Å in the crystal)", "method": "Every value is calculated by DFT, and not measured, in our plane-wave PAW DFT code. Each is under its method's name: the screened hybrid HSE06; DD-r²SCAN, which is r²SCAN with a share of 1/ε∞ = 0.22 of unscreened exact exchange; the middle-range hybrid HISS; or plain r²SCAN, whose gap is too narrow. The cell has 144 sites, on r²SCAN's lattice, with one mean-value k-point and smooth cutoffs centred on 510 eV (HSE06 and HISS) and 570 eV (DD-r²SCAN and r²SCAN). Each charge's start came from a search of many sites, shapes and spins in r²SCAN and HSE06, on an earlier build. HSE06 relaxed those starts. To find two states that a downhill path joins, one charge's structure is then given the other charge and relaxed. Each method relaxed both states at those spins, and followed each along the line through the minima, with closed shells kept unpolarised. Lower electronic states were searched for at both minima's structures, and not at the other points. The points take a looser SCF tolerance than the default, which moved a test's energy by under 0.2 meV. Where the carrier leaves its orbital on the defect, the difference of the two curves is extended as a straight line. Levels have Kumagai and Oba's correction (Phys. Rev. B 89, 195205), and count from that method's own band edges. The ions beyond the cell are added, as a second vibration that a point charge displaces, to the relaxation energies, Huang–Rhys factors, light, barriers and cross-sections. Cross-sections follow Alkauskas, Yan and Van de Walle (Phys. Rev. B 90, 075202), on each method's anharmonic curves. All take HSE06's electron–phonon coupling with the bands within 26 meV of the edge, uncorrected for the cell's charge, and a point charge's Sommerfeld factor at HSE06's harmonic mean mass. That analysis is by our own code. There is no spin–orbit coupling, dispersion term, vibrational entropy or narrowing of the gap by vibrations.", "lab_check": {"result": "This kind missed most of the marks that were set before it was compared with measurements. Only its levels passed. The figures are HSE06's, mostly for Si, Ge and GaN, and no gate oxide or silicon nitride was checked.", "levels": "Passed in HSE06 and DD-r²SCAN, and missed in the other two. 55 of 57 were found, and missed by 0.13 eV on average (10% of the gap), and by up to 0.67. DD-r²SCAN's missed by 0.13, HISS's by 0.18 and r²SCAN's by 0.28. Differences within a host missed by 0.14 eV, which is 90% of their mean size, though those over 0.2 eV had the right sign in 93% of pairs. The only three in oxides (Ga₂O₃ and ZnO) were all about 0.4 eV too shallow (34 to 71% of their depth). HSE06's gaps of GaN and AlN are 8% too narrow, and the other hybrids' 5 to 16% too wide. Oxides' gaps may be further off.", "relaxation_energies": "Missed. 20 were too large by 0.17 eV on average (53% of the measured mean), as an offset and not a factor, and the other hybrids' were larger still. In GaN about 0.07 eV of that comes from how the measured ones are defined. Changes within a host were good to 28%, and those over 0.1 eV had the right sign in 96% of pairs. Ten phonon energies were 37% too low, largely as they leave out the ions beyond the cell.", "light": "Missed. All 16 energies were too low, by 0.45 eV on average (17%; DD-r²SCAN's missed by 12% and HISS's by 11%) and by up to 1.3 in ZnO, though changes over 0.2 eV within a host all had the right sign. Ten widths in GaN were within 11% on average, but their order was unreliable.", "cross_sections": "Missed badly. 30 of 44 got a value. The 16 that release under three times their relaxation energy were off by a median factor of 10, and by up to 10⁵. The other 14 were off by a median factor of about 6,000, and by up to 10¹⁰ or more, nearly all too low, as were all 7 at attractive centres.", "barriers": "Missed. The cross-sections' own had a value for only 11, which missed by 0.02 eV on average, or as much as their size. Of the 16 classical barriers on the curves, 8 were under 0.1 eV, and the rest were 0.12 to 2.3 eV. So a high barrier or a small cross-section here doesn't show that the real capture is slow."}, "known_error": "A random sample, of 69 levels of 25 defects, was repeated in HSE06 in a cell about twice as large, at one k-point. In gaps over 2 eV the levels moved by 0.3% of the gap on average, the relaxation energies by 1.5% of their mean and the barriers by 5% of theirs. In narrower gaps those were 1.3%, 7% and 27%, the last mostly in a few cases. Cross-sections typically moved under twofold, but at worst by over 10⁵ (in Ge). By the later, fuller set of those repeats, about one in nine distances between the minima, and one in seven Huang–Rhys factors, moved by 10% or more. Searching 26 crossings in all coordinates changed their barriers by about 20% of their mean, and lowered 5 by over 0.1 eV. In a small cell, VASP's HSE06 repeated 172 sums of the two relaxation energies to 0.3% of their mean in the wider gaps, and to 0.5% in the narrower. In one more it ended in another electronic state, and was 55% higher. A barrier that rests on an extended curve is rough. Searching 61 defects again, with three times the random moves, found a lower state at 7 of their 183 stable charges (4%).", "definitions": "Q is the mass-weighted distance along the straight line from the higher charge's minimum (x = 0) to the lower's (x = 1). A charge's relaxation energy is its energy at the other's structure above its own minimum. Its phonon energy is from the cell's curvature along Q about that minimum, and its Huang–Rhys factor counts the phonons in its relaxation. A barrier on the curves is the least classical energy at which the two states meet, with the carrier at its band's edge. Tunnelling or a crossing off the line can make a real activation energy far lower, and a repulsive centre's field adds to it. Marcus's is (released − λ)²/4λ, for the mean relaxation energy λ, where the two are within twofold. A capture is inverted if it releases more than the final charge's relaxation energy. Light's energies are vertical ones, between the level and that band's edge. They're given where they lie in the gap and both charges keep the carrier on the defect, and don't show that it glows. A width is at half height, for a Gaussian. It takes one vibration along the line for all those in the cell, and so is narrower than they would give wherever soft and stiff ones both take part. A cross-section is for direct capture by many phonons alone, into one final structure, and is the coefficient over √(3kT/m), with the density-of-states mass. It leaves out capture through excited or hydrogen-like states, other vibrations, Auger capture and light, so a real one can be far larger. The carrier is taken to be in its band, though many oxides trap holes by themselves. A host's atom between the sites, with an empty site beside it, has sometimes just swung aside by about 1 Å, with its bonds whole. A small v is a vacancy.", "notes_with_values_in_HSE06_unless_they_name_another_method": ["In this host HSE06 traps a hole with no defect, about 0.11 eV from its band's edge. So a defect binds one only by as much as its level is deeper than that.", "Some of these results are doubtful; see the notes after them."], "band_gap_eV": {"HSE06": 5.72, "DD-r²SCAN": 6.58, "HISS": 6.58, "r²SCAN": 4.59}, "level_above_valence_band_eV": {"HSE06": 5.73, "DD-r²SCAN": 6.26, "HISS": 6.52}, "distance_between_the_minima_u½Å": {"HSE06": 2.23, "DD-r²SCAN": 2.44, "HISS": 2.4}, "longest_move_of_an_atom_Å": {"HSE06": 0.18, "DD-r²SCAN": 0.19, "HISS": 0.19}, "part_of_each_relaxation_energy_from_ions_beyond_the_cell_eV": 0.28, "states": [{"charge": 0, "net_spin_μB": 0, "structure_in_HSE06": "One N lies on a 3-fold site of O, with 1 O at 1.48 Å and 3 Hf at 2.10 to 2.14 Å. One F lies 0.60 Å from a 3-fold site of O, with 3 Hf at 2.18 to 2.25 Å and 6 O at 2.29 to 2.65 Å. One O lies between the sites, with 1 N at 1.48 Å, 3 Hf at 2.10 to 2.71 Å, 1 F at 2.29 Å and 3 O at 2.59 to 2.70 Å.", "relaxation_energy_eV": {"HSE06": 0.9, "DD-r²SCAN": 1.02, "HISS": 1.05}, "phonon_energy_meV": {"HSE06": 32, "DD-r²SCAN": 32, "HISS": 33}, "Huang_Rhys_factor": {"HSE06": 23.0, "DD-r²SCAN": 27.0, "HISS": 27.0}}, {"charge": -1, "net_spin_μB": 1, "structure_in_HSE06": "One N lies on a 3-fold site of O, with 1 O at 1.48 Å and 3 Hf at 2.10 to 2.15 Å. One F lies 0.62 Å from a 3-fold site of O, with 3 Hf at 2.18 to 2.24 Å and 6 O at 2.29 to 2.64 Å. One O lies between the sites, with 1 N at 1.48 Å, 3 Hf at 2.10 to 2.68 Å, 1 F at 2.29 Å and 3 O at 2.59 to 2.69 Å.", "relaxation_is_a_rough_one_from_an_extended_curve_in": "HSE06, DD-r²SCAN and HISS", "relaxation_energy_eV": {"HSE06": 0.61, "DD-r²SCAN": 0.75, "HISS": 0.78}, "phonon_energy_meV": {"HSE06": 27, "DD-r²SCAN": 28, "HISS": 29}, "Huang_Rhys_factor": {"HSE06": 16.0, "DD-r²SCAN": 20.0, "HISS": 20.0}}], "electron_capture": {"reaction": "F_O–N_i(0) + e⁻ → F_O–N_i(-1)", "centre": "neutral", "energy_released_eV": {"HSE06": -0.01, "DD-r²SCAN": 0.32, "HISS": 0.06}, "barrier_rests_on_an_extended_curve_in": "HSE06, DD-r²SCAN and HISS", "barrier_on_the_curves_eV": {"DD-r²SCAN": 0.07}, "Marcus's_barrier_eV": {"HSE06": 0.2, "DD-r²SCAN": 0.09, "HISS": 0.2}, "absorbed_light_that_frees_the_carrier_eV": {"HSE06": 0.89, "DD-r²SCAN": 1.35, "HISS": 1.1}, "direct_multiphonon_cross_section_at_300_K_cm²": {"HSE06": 1.9e-16, "DD-r²SCAN": 2e-14, "HISS": 1.6e-16}, "its_range_among_the_hybrids_in_decades": 2.1, "in_HSE06": {"coupling_eV_per_u½Å": 0.11, "coupling_taken_at": "F_O–N_i(-1)", "Sommerfeld_factor_at_300_K": 1.0, "coefficient_at_300_K_cm³_per_s": 1.8e-09, "cross_section_cm²": {"150 K": 5.1e-18, "450 K": 8.5e-16}, "its_activation_energy_near_300_K_eV": 0.11}}, "hole_capture": {"reaction": "F_O–N_i(-1) + h⁺ → F_O–N_i(0)", "centre": "attractive", "energy_released_eV": {"HSE06": 5.73, "DD-r²SCAN": 6.26, "HISS": 6.52}, "barrier_on_the_curves_eV": {"HSE06": "over 2.5", "DD-r²SCAN": "over 2.5", "HISS": "over 2.5"}, "Marcus's_barrier_eV": {"HSE06": "over 2.5", "DD-r²SCAN": "over 2.5", "HISS": "over 2.5"}, "emitted_light_eV": {"HSE06": 4.83, "DD-r²SCAN": 5.23, "HISS": 5.47}, "its_width_at_0_K_eV": {"HSE06": 0.52, "DD-r²SCAN": 0.53, "HISS": 0.54}, "doubts_on_the_cross_section": "In HSE06 the capture releases over three times its relaxation energy, where one vibration gives far too little, and other routes usually take over. An attractive centre often captures much faster through its hydrogen-like states.", "direct_multiphonon_cross_section_at_300_K_cm²": {"HSE06": "under 1e-24", "DD-r²SCAN": "under 1e-24", "HISS": "under 1e-24"}, "in_HSE06": {"coupling_eV_per_u½Å": 0.0053, "coupling_taken_at": "F_O–N_i(-1)", "Sommerfeld_factor_at_300_K": 15.0}}, "agreement_between_methods": {"the_level_lies": {"outside the gap": "HSE06", "in the gap's upper half": "DD-r²SCAN and HISS"}, "the_lower_barrier_on_the_curves_is": {"the electron's": "HSE06, DD-r²SCAN and HISS"}, "the_electron's_capture_is": {"not inverted": "HSE06, DD-r²SCAN and HISS"}, "the_hole's_capture_is": {"inverted": "HSE06, DD-r²SCAN and HISS"}, "range_of_λ_among_the_hybrids_as_percent_of_its_mean": 18}, "atoms_in_HSE06": {"orbital_that_takes_the_carrier": "By Löwdin's projections at x = 0.5 and one k-point, which can make like atoms differ, it has 24% on Hf2 (mostly d), 15% on Hf9 (mostly d) and 7% on Hf8 (mostly d), and 33% on the half of the atoms that is furthest from the defect.", "bonds_and_near_distances_that_change_most_Å_from_0_to_-1": ["Hf2–Hf9 3.38 → 3.23", "Hf7–O10 2.247 → 2.118", "O9–Hf2 2.140 → 2.221", "Hf2–O1 2.947 → 3.023", "O10–Hf2 2.143 → 2.197", "Hf9–O11 2.030 → 2.078", "Hf6–O8 2.059 → 2.014"], "columns": "atom | place at x = 0, in Å from the defect's middle | move to x = 1, in Å | moments at x = 0 and 1, in μB | Bader charges likewise", "nearest_atoms": ["N1 | 0.31 0.57 -1.36 | -0.04 -0.01 0.02 | 0.00 0.00 | -0.98 -0.98", "F1 | -0.46 -0.03 1.76 | -0.01 0.02 0.01 | 0.00 0.00 | -0.81 -0.81", "O1 | 0.15 -0.53 -0.39 | -0.01 -0.02 0.02 | 0.00 0.01 | -0.90 -0.91", "Hf1 | 1.43 -1.10 -1.96 | -0.02 0.01 0.01 | 0.00 0.00 | 2.71 2.70", "Hf2 | -1.54 1.59 -1.53 | -0.03 0.08 0.04 | 0.00 0.28 | 2.73 2.51", "Hf3 | 1.02 1.17 0.56 | -0.01 0.00 -0.01 | 0.00 0.01 | 2.72 2.71", "Hf4 | -1.93 -1.48 1.07 | 0.01 0.00 -0.01 | 0.00 0.01 | 2.79 2.78", "Hf5 | 0.58 -1.06 3.39 | 0.00 0.00 0.00 | 0.00 0.00 | 2.78 2.77", "O2 | -0.64 0.40 4.12 | 0.00 0.00 0.01 | 0.00 0.00 | -1.35 -1.35", "O3 | -1.12 -2.12 2.94 | 0.01 0.00 0.00 | 0.00 0.00 | -1.36 -1.37", "O4 | 2.01 0.04 2.28 | 0.00 0.00 0.00 | 0.00 0.00 | -1.41 -1.41", "O5 | 2.68 0.01 -0.31 | -0.01 0.00 0.00 | 0.00 0.00 | -1.40 -1.41", "O6 | -0.26 -2.22 -2.32 | 0.00 0.00 0.00 | 0.00 0.00 | -1.35 -1.35", "O7 | -0.75 2.20 0.37 | -0.01 0.01 0.01 | 0.00 0.01 | -1.36 -1.37", "O8 | -0.31 3.06 -2.23 | 0.08 -0.03 -0.07 | 0.00 0.03 | -1.35 -1.36", "O9 | -2.14 0.08 -2.92 | -0.02 0.01 -0.01 | 0.00 0.01 | -1.41 -1.41", "Hf6 | 1.42 4.14 -1.95 | 0.00 0.00 -0.02 | 0.00 0.03 | 2.77 2.75", "Hf7 | -4.14 1.12 0.69 | 0.00 -0.01 0.01 | 0.00 0.03 | 2.77 2.75", "Hf8 | -1.90 3.70 1.11 | -0.02 0.01 -0.03 | 0.00 0.10 | 2.77 2.71", "O10 | -3.07 2.69 -0.52 | -0.15 -0.04 0.08 | 0.00 0.05 | -1.41 -1.45", "O11 | -4.86 5.66 -1.21 | 0.01 0.00 0.00 | 0.00 0.00 | -1.36 -1.36", "Hf9 | -3.70 4.16 -1.94 | 0.07 -0.04 0.02 | 0.00 0.20 | 2.77 2.63"]}, "curves_in_HSE06": {"columns": "x | Q in u½Å | the cell's energy in eV above its own minimum, of F_O–N_i(0) | of F_O–N_i(-1). Brackets mark a point that the curve leaves out, as one charge's electrons are changing their state there or before it, and a dash one that wasn't obtained.", "points": ["-2.10 | -4.69 | 2.600 | (2.615)", "-1.54 | -3.43 | 1.397 | (1.450)", "-1.00 | -2.23 | 0.597 | (0.680)", "-0.48 | -1.07 | 0.138 | (0.244)", "0.00 | 0.00 | 0.000 | (0.107)", "0.25 | 0.56 | 0.038 | (0.103)", "0.50 | 1.11 | 0.153 | 0.073", "0.75 | 1.67 | 0.346 | 0.023", "1.00 | 2.23 | 0.619 | 0.000", "1.64 | 3.65 | 1.683 | 0.207", "2.07 | 4.61 | 2.697 | 0.619", "2.56 | 5.72 | 4.176 | 1.412", "3.08 | 6.86 | 6.040 | 2.610"]}, "host_crystal": {"primitive_cell_Å": ["5.1136 0.0000 -0.0068", "0.0000 5.1816 0.0000", "-0.8647 0.0000 5.2237"], "supercell_matrix": [[-1, 2, -1], [1, 2, 1], [2, -1, -1]], "nearest_image_Å": 12.4, "means_over_directions_in_r²SCAN": {"optical_permittivity": 4.55, "static_permittivity": 17.6, "mean_longitudinal_optical_phonon_meV": 83}, "masses_of_one_band_and_valley_in_HSE06": {"electron": {"density_of_states": 1.6, "harmonic_mean": 1.3}, "hole": {"density_of_states": 3.1, "harmonic_mean": 2.7}}}, "notes_on_the_results": {"notes_with_values_in_HSE06_unless_they_name_another_method": ["This F_O–N_i(-1) lies 2.08 eV above the lowest that was found at that charge, which is no longer the defect as it's named. The level between the two charges' lowest states is at 3.65 eV from the valence band's edge.", "F_O–N_i(-1) is never the lowest charge among the forms that keep its name (a negative U), by at least 0.67 eV: 0 and -2 are equal at 3.33 eV from the valence band's edge.", "The search for starts, in HSE06 or r²SCAN, met a state well under its own lowest F_O–N_i(-1), at this charge or another, in which the host had rearranged further or another defect had formed. That state wasn't taken as a start.", "In HSE06 the level lies outside the gap, so one of the two charges would give up its carrier to a band.", "In r²SCAN a carrier spread over the cell on relaxing, so there are no values.", "The carrier lies on a few of the host's atoms, with much of it far from the defect. So this is probably the host's own polaron, held at most by the defect's charge and strain."]}, "run_times": ["HSE06 relaxation and search for lower electronic states in our DFT code, 4 runs (145 atoms): 30 to 79 s each on one H100.", "HSE06 in our DFT code: both charges' relaxations, the points of both curves, and the searches for lower electronic states (145 atoms): 292 s on one H100.", "HSE06 relaxation of the perfect supercell, and band edges in the primitive cell, in our DFT code (144 atoms): 19 s on one H200.", "HSE06 electron–phonon couplings with the band edges in our DFT code (145 atoms): 122 s on one H100.", "DD-r²SCAN in our DFT code: both charges' relaxations, the points of both curves, and the searches for lower electronic states (145 atoms): 387 s on one H100.", "DD-r²SCAN relaxation of the perfect supercell, and band edges in the primitive cell, in our DFT code (144 atoms): 26 s on one H200.", "HISS in our DFT code: both charges' relaxations, the points of both curves, and the searches for lower electronic states (145 atoms): 352 s on one H100.", "HISS relaxation of the perfect supercell, and band edges in the primitive cell, in our DFT code (144 atoms): 49 s on one H200.", "r²SCAN in our DFT code: both charges' relaxations, the points of both curves, and the searches for lower electronic states (145 atoms): 1,461 s on 32 vCPUs (AMD EPYC 9755).", "r²SCAN relaxation of the perfect supercell, and band edges in the primitive cell, in our DFT code (144 atoms): 21 s on 32 vCPUs (AMD EPYC)."]}